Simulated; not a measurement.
{"formula": "ZnSnP14", "space_group": "Pnma", "property": "point defect", "of": {"defect": "N on P's site", "site": ["P", "8d", 0.1434, 0.0523, 0.1242]}, "method": {"name": "r²SCAN supercell at one k-point, searched from several starting structures in PBEsol, corrected for its size, and set against HSE06's band edges", "program": "VASP 6.6.1, with our DFT code for the band edges and the permittivity, and pydefect 0.10.1 for the correction", "known_error": "This sort of defect wasn't checked systematically, but donors' levels deeper than 0.1 eV were 0.4 eV from measured ones on average, and anion vacancies' 0.6 eV; formation energies were 0.5 eV off for Schottky and Frenkel pairs, nearly all in halides, and a like calculation of neutral oxygen vacancies was 0.8 eV off."}, "notes": ["N₂ is taken as no richer than at 1000 K and 1 bar, and all else is at 0 K.", "An electron that might trap itself beside it wasn't sought. Only the nearest neighbours are listed, so longer bonds may be left out.", "The remaining notes are on the crystal's structure and ground state.", "The gap in r²SCAN is typically 20 to 30% too narrow, by our tests."], "caution": "Some of these results are doubtful; see the notes after them.", "structure": {"cell": {"a": 12.928, "b": 9.809, "c": 10.717}, "sites": [["Zn", "4c", 0.1728, 0.25, -0.0061], ["Sn", "4c", 0.3252, 0.25, 0.5936], ["P", "4c", 0.0262, 0.25, 0.8453], ["P", "4c", 0.0951, 0.25, 0.3946], ["P", "4c", 0.3168, 0.25, 0.8468], ["P", "4c", 0.4516, 0.25, 0.2228], ["P", "8d", 0.0239, 0.5776, 0.8521], ["P", "8d", 0.0573, 0.0825, 0.7135], ["P", "8d", 0.0874, 0.5773, 0.4101], ["P", "8d", 0.1434, 0.0523, 0.1242], ["P", "8d", 0.1869, 0.0785, 0.3204]], "relaxed_in": "r²SCAN", "starting_structure": "a calculated one from the Materials Project"}, "values": {"host_band_gap_eV": 1.89, "stable_charges": [0], "transition_levels": [], "formation_energy_with_fermi_level_at_valence_band_top_eV": {"0": 1.19, "-2": 5.43}, "formation_energy_with_fermi_level_in_mid_gap_eV": 1.19, "growth_for_these_energies": {"favours_the_defect": "most", "chemical_potentials_from_elements_at_0_K_eV": {"N": -1.03, "P": -0.03}, "in_equilibrium_with": ["N₂ gas at 1000 K and 1 bar", "solid SnP₂ (structure by analogy)", "solid ZnP₂ from the Materials Project"]}}, "ground_state": {"method": "r²SCAN", "program": "our DFT code", "energy_above_hull_meV_per_atom": 0, "magnetic_order": "none"}, "notes_on_the_results": {"notes": ["Charges from +2 to −2 were calculated, in a supercell of 64 atoms whose images lie 9.8 Å apart. There, at one mean-value k-point, away from Γ, VASP relaxed 21 defect structures with PBEsol, and then, with r²SCAN, the best at each charge that the defect held. A relaxation stops, often at its first step in the second functional, once it is predicted to gain under 4 meV more in the first or 8 meV in the second, and that gain is counted. One that runs out of steps may have up to 50 meV left. The size correction (after Kumagai and Oba) uses a static permittivity of 9 to 29 by axis. Of three sites it is on the one that is lowest at a charge of 0, by 0.39 and 0.74 eV in PBEsol. Its other charges were started only there, and on another site its levels may differ. Of the nine sites that P has, only three were calculated.", "Aligned by the mean electrostatic potential, HSE06's valence-band top lies 0.26 eV below r²SCAN's, and its conduction-band bottom 0.18 eV above r²SCAN's, whose gap is 1.45 eV with the supercell's settings. These values leave out spin–orbit coupling, which hardly changes the ground state's gap. Unless it is said below, a deep level stays put while those edges move, so its depth changes by that edge's shift.", "The defect is neutral at every Fermi level, with no level in the gap. No negative state was found to be stable in the gap (though the crossing (0/−2) lies only 0.23 eV inside the conduction band).", "At a charge of 0, it has 2 P at 1.69 Å and 1 Zn at 2.06 Å, where P had 2 P at 2.19 Å and 1 Zn at 2.42 Å, and lies 0.6 Å off the site.", "At a charge of −2 it or the atoms near it can rearrange, but the best such structure that was found misses being stable by 0.47 eV where it comes nearest: it has 1 P at 1.65 Å and 1 Zn at 1.98 Å, where P had 2 P at 2.19 Å and 1 Zn at 2.42 Å (of which 1 P is now 3.23 Å away), and lies 0.7 Å off the site, and one Zn atom has moved 1.5 Å towards the defect's site.", "With the Fermi level at the valence-band top, the formation energy is 2.60 eV at a charge of +2, 2.92 eV at +1 and 4.16 eV at −1. By these runs those charges are never stable, and in a larger cell the defect may not keep them."]}, "run_times": {"this_property": ["Our DFT code, r²SCAN single point (64 atoms, 8 k-points): 13 s on 16 vCPUs (AMD EPYC).", "Our DFT code, HSE06 single point with band energies (64 atoms, 4 k-points, bands at 1 k-point): 4.7 min on 32 vCPUs (AMD EPYC).", "Our DFT code, r²SCAN single point with band energies (64 atoms, 3×3×3 k-mesh, bands at 4 k-points): 23 s on 16 vCPUs (AMD EPYC).", "Our DFT code, r²SCAN DFPT Γ-point phonons, permittivity and Born charges with their ground state (64 atoms, 24 k-points, further k-points of its own for the field's response): 15 min on 16 vCPUs (AMD EPYC).", "Our DFT code, r²SCAN DFPT Γ-point phonons with their ground state (64 atoms, 72 k-points): 50 min on 16 vCPUs (AMD EPYC).", "pydefect, finite-size charge corrections, 18 runs: 2 to 3 s each on 4 vCPUs (AMD EPYC), summing to 48 s.", "Its runs, timed or not, include those on the perfect crystal, and any on an element, but not those behind its hull of competing phases."]}}